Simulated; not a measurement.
{"formula": "HgGa2S4", "space_group": "I-4", "property": "spin–orbit splittings at the band edges", "method": {"name": "r²SCAN with spin–orbit coupling", "program": "dft", "known_error": "In our tests on 11 semiconductors with no atom heavier than tellurium, r²SCAN's split-off energies were typically 5% under the measured ones (in Carrier and Wei, arXiv:cond-mat/0403409), while its gaps are usually too narrow, and its spin splittings have had only one test against measurement (Sakano et al., arXiv:1205.3005)."}, "notes": ["The bands, and so the gap, were made self-consistent with spin–orbit coupling, with no atom moved.", "The remaining notes are on the crystal's structure and ground state.", "The gap in r²SCAN is typically 20 to 30% too narrow, by our tests."], "caution": "The crystal's structure or ground state is in some doubt; see the notes after the results.", "values": {"r²SCAN_gap_without_the_coupling_eV": 2.05, "r²SCAN_gap_with_the_coupling_eV": 2.04, "valence_top_at": "Γ", "conduction_bottom_at": "Γ", "valence_split_off_energy_eV": 0.06, "valence_spin_splitting_meV": 0, "valence_spin_splitting_coefficient_α_eV_Å": 0.14, "conduction_spin_splitting_meV": 0, "conduction_spin_splitting_coefficient_α_eV_Å": 0.05}, "measured": ["The measured band gap is 3 eV, extrapolated to 0 K, by photoluminescence excitation, on a single crystal, taken here to be of the form with space group I-4 (Ursaki et al., Journal of Physics and Chemistry of Solids, 2002).", "A measured gap includes the effects of vibrations and of spin–orbit coupling, which usually narrow it, and an optical one is lower again by the exciton's binding. Where the gap is indirect, a value that isn't said to be direct or indirect may be the lowest direct gap.", "Measured: band gap 2.84 eV.", "Measured: band gap 2.84 eV (single crystal, photoelectric measurements).", "Measured: band gap 2.84 eV (300 K, same data interpreted as direct gap, unpolarized, optical measurements)."], "structure": {"cell": {"a": 5.588, "c": 10.26}, "sites": [["Hg", "2a", 0, 0, 0], ["Ga", "2b", 0, 0, 0.5], ["Ga", "2c", 0, 0.5, 0.25], ["S", "8g", 0.2306, 0.2269, 0.6365]], "relaxed_in": "r²SCAN", "starting_structure": "a measured one from the Crystallography Open Database"}, "ground_state": {"method": "r²SCAN", "program": "dft", "energy_above_hull_meV_per_atom": 0, "magnetic_order": "none"}, "notes_on_the_results": {"notes": ["Without the coupling, the valence edge at Γ has three levels within 59 meV. With it, the second pair of levels there lies 20 meV lower than the first, and the third 92 meV lower. That fits one threefold level which the crystal field has split, with a split-off energy of 60 meV, though the levels' orbitals weren't examined.", "Without the coupling, the conduction edge isn't a threefold level that lies clear of the other bands, so it gets no split-off energy.", "Spins at the valence edge: the band's two branches lie within 1 meV of each other. Near Γ they part by 2αk, with a linear coefficient α of 0.14 eV Å across [0 0 1] and next to nothing along it. The two branches carry next to no spin.", "Spins at the conduction edge: the band's two branches lie within 1 meV of each other. Near Γ they part by 2αk, with a linear coefficient α of 0.05 eV Å across [0 0 1] and next to nothing along it. The spins turn the opposite way to k as k goes round the point, in Dresselhaus's pattern. Their component along any one axis makes up at most 50% of their squared length, with each direction of k weighted by its splitting squared. By the same measure, Rashba's pattern makes up 0%.", "The remaining notes are on the crystal's structure and ground state.", "Learned potentials relaxed some other structures of this formula and put them higher, and DFT didn't calculate them, so one may still be lower."]}, "run_times": {"this_property": ["r²SCAN+SOC single point with band energies (7 atoms, 4×4×4 k-mesh, with a search for the band edges over many further k-points): 18 s on 16 vCPUs (AMD EPYC)."]}}